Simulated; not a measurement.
{"formula": "MgGaSnS4", "space_group": "Imma", "property": "Mössbauer parameters", "of": {"nucleus": "119Sn"}, "method": {"name": "r²SCAN", "program": "dft", "known_error": "In our tests its isomer shifts missed 27 measured ones by 0.12 mm/s on average, and its splittings were typically a quarter off, and too large for tin(II)."}, "notes": ["The parameters are for atoms at rest. Velocities are for the γ ray of 23.87 keV. The splitting has the sign of eQVzz, for the excited level's tabulated quadrupole moment Q of −132 mb (Stone, IAEA, INDC(NDS)-0833, 2021).", "The isomer shift is against CaSnO₃ or SnO₂, from the density at the nucleus by a straight line that is fitted to the measured shifts of 27 sites. How well it ranks similar crystals hasn't been tested.", "Spin–orbit coupling is left out, which can move the gradients at and beside Sn. In our tests it moved some heavy elements' by next to nothing, and Bi's in Bi₂Se₃ by over half."], "values": {"sites": {"Sn": {"isomer_shift_mm_per_s": 2.56, "quadrupole_splitting_mm_per_s": 0.15, "Vzz_1e21_V_per_m2": -1.75, "asymmetry": 0.36, "Vzz_axis": "towards a neighbouring S"}}}, "structure": {"cell": {"a": 7.38, "b": 7.549, "c": 10.638}, "sites": [["Mg", "4a", 0, 0, 0], ["Ga", "4e", 0, 0.25, 0.6203], ["Sn", "4c", 0.25, 0.25, 0.25], ["S", "8h", 0, 0.0058, 0.7551], ["S", "8i", 0.2409, 0.25, 0.0001]], "relaxed_in": "r²SCAN", "starting_structure": "a calculated one from the Alexandria database"}, "ground_state": {"method": "r²SCAN", "program": "dft", "energy_above_hull_meV_per_atom": 94, "magnetic_order": "none"}, "notes_on_the_results": {"notes": ["At Sn, a coarser mesh of k-points changes the quadrupole splitting by 0.01 mm/s.", "By Löwdin's projections, Sn's valence shell holds 1.51 s and 1.85 p electrons, of which the p orbital along the axis of Vzz holds 0.63 electrons, and the two across it 0.61 each on average. These counts move charge from anions to cations, so they compare only between sites with like neighbours, and to about 0.03 electron. In our tests an imbalance of under 0.2 electron followed the gradient poorly. In a few test crystals an s electron was worth about +3.6 mm/s of shift, and a p electron −0.4."]}, "run_times": {"this_property": ["r²SCAN single point with electric field gradients, 2 runs (14 atoms): 8 s (9×9×9 k-mesh) and 10 s (300 k-points) on 16 vCPUs (AMD EPYC).", "r²SCAN single point (14 atoms, 300 k-points): 13 s on 16 vCPUs (AMD EPYC).", "Together these used 8.3 vCPU-minutes."]}}